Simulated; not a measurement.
{"formula": "Zr3PdGa3", "space_group": "C2/m", "property": "electric field gradients and quadrupole couplings", "method": {"name": "r²SCAN", "program": "our DFT code", "known_error": "In our tests on 74 crystals, 83 quadrupole couplings of various elements lay typically 10% from the measured ones, and within 25% four times in five, though small ones can be far off."}, "notes": ["The gradients are for atoms at rest. Vzz is the tensor's principal value of largest size. A coupling is the size of eQVzz/h, for the isotope's tabulated quadrupole moment Q (Stone, IAEA, INDC(NDS)-0833, 2021). A site's number counts its element's sites in the structure's order.", "The gradient at Pd is what is left of large parts that cancel. In our repeats of gradients over 0.3 × 10²¹ V/m² that passed our other checks, our DFT code's and VASP's sizes differed by over a quarter at 3 of 36 sites of Pd and 12 of 55 of Pt."], "caution": "Some of these results are doubtful; see the notes after them.", "structure": {"cell": {"a": 10.332, "b": 4.017, "c": 13.261, "beta": 109.49}, "sites": [["Zr", "4i", 0.0215, 0, 0.3754], ["Zr", "4i", 0.1087, 0, 0.9216], ["Zr", "4i", 0.237, 0, 0.2254], ["Pd", "4i", 0.2674, 0, 0.6005], ["Ga", "4i", 0.3762, 0, 0.4508], ["Ga", "4i", 0.3848, 0, 0.9266], ["Ga", "4i", 0.479, 0, 0.7717]], "relaxed_in": "r²SCAN", "starting_structure": "a calculated one from the Alexandria database"}, "values": {"sites": {"Zr1": {"Vzz_1e21_V_per_m2": -3.16, "asymmetry": 0.87, "isotope": "91Zr", "quadrupole_coupling_size_MHz": 13.5, "highest_NQR_line_MHz": 3.63}, "Zr2": {"Vzz_1e21_V_per_m2": 3.05, "asymmetry": 0.63, "isotope": "91Zr", "quadrupole_coupling_size_MHz": 13.0, "highest_NQR_line_MHz": 3.65}, "Zr3": {"Vzz_1e21_V_per_m2": -3.51, "asymmetry": 0.96, "isotope": "91Zr", "quadrupole_coupling_size_MHz": 14.9, "highest_NQR_line_MHz": 3.98}, "Pd": {"Vzz_1e21_V_per_m2": -4.95, "asymmetry": 0.7, "isotope": "105Pd", "quadrupole_coupling_size_MHz": 79.0, "highest_NQR_line_MHz": 22.0}, "Ga1": {"Vzz_1e21_V_per_m2": -3.42, "asymmetry": 0.39, "Vzz_axis": "along b", "isotope": "69Ga", "quadrupole_coupling_size_MHz": 14.1, "highest_NQR_line_MHz": 7.24}, "Ga2": {"Vzz_1e21_V_per_m2": -1.69, "asymmetry": 0.39, "Vzz_axis": "along b", "isotope": "69Ga", "quadrupole_coupling_size_MHz": 7.0, "highest_NQR_line_MHz": 3.59}, "Ga3": {"Vzz_1e21_V_per_m2": 3.24, "asymmetry": 0.63, "Vzz_axis": "towards a neighbouring Ga", "isotope": "69Ga", "quadrupole_coupling_size_MHz": 13.4, "highest_NQR_line_MHz": 7.12}}}, "ground_state": {"method": "r²SCAN", "program": "our DFT code", "energy_above_hull_meV_per_atom": 33, "magnetic_order": "none"}, "notes_on_the_results": {"notes": ["By Löwdin's projections, Ga1's p orbital along the axis of Vzz holds 0.91 electrons, and the two across it 0.84 each on average; Ga2's p orbital along the axis of Vzz holds 0.91 electrons, and the two across it 0.84 each on average; Ga3's p orbital along the axis of Vzz holds 0.78 electrons, and the two across it 0.92 each on average. These counts move charge from anions to cations, so they compare only between sites with like neighbours, and to about 0.03 electron. In our tests an imbalance of under 0.2 electron followed the gradient poorly.", "At Zr1, Zr2, Zr3 and Pd, a coarser mesh of k-points may change the gradient by up to a quarter, or by 0.04 × 10²¹ V/m² where it is small.", "Where the asymmetry is near 1, Vzz's sign and axis say little."]}, "run_times": {"this_property": ["Our DFT code, r²SCAN single point with electric field gradients, 2 runs (14 atoms): 19 s (400 k-points) and 31 s (800 k-points) on 16 vCPUs (AMD EPYC).", "Our DFT code, r²SCAN single point (14 atoms, 400 k-points): 30 s on 16 vCPUs (AMD EPYC).", "Together these used 21 vCPU-minutes."]}}